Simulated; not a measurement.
{"formula": "LaCuSnS3", "space_group": "Pnma", "property": "orbital make-up of the electronic states", "method": {"name": "r²SCAN, with Löwdin's projections of the states", "program": "our DFT code", "known_error": "In our tests on 61 crystals, our DFT code and VASP agreed within 0.05 eV on a centre and 1 point on a share nine times in ten, but another choice of orbitals often changes a share by 10 to 60% of itself, and typically moves a centre by 0.1 eV, or by 0.3 for an early metal's d and 0.7 for a metal's p."}, "notes": ["Our DFT code projects the states on free atoms' orbitals, made orthogonal by Löwdin's method, and our own script averages over energy, so counts and shares are approximate.", "A shell's centre is the mean energy of the middle 80% of its filled states, over all its element's atoms, and its marks are the means around their 10% and 90% points. Its count includes its share of the bonds, so a formally empty shell has one too.", "Energies are from the valence-band top, and states are counted down to −12 eV, or −17 for La 5d, Sn 5s, Sn 5p and S 3p. A shell may have gaps between its marks, so its centre is a mean and needn't be a level. Weight in a distant band can pull a mark far out, and the centre too.", "The shares of the highest filled and the lowest empty state are means over any states that are degenerate with them. Those within 0.3 eV can differ, since a flatter band nearby can outweigh that state.", "The rest of the states lies in shells that aren't named, such as most elements' outer s, or in no orbital, as between the atoms. Most metals' empty p shells aren't projected on, so their neighbours' counts and shares take in part of that weight.", "The d shell of La is wide enough to take in part of the neighbours' states, so its weight in the filled states can be too high.", "The f shell of La is empty in the free atom, so its count is mixed in from other states, and its weight in the filled states depends much on the projection.", "r²SCAN puts the empty f levels of La too low, so their share of the lowest empty states can be too high.", "These states are calculated without spin–orbit coupling, which would split Sn 5p.", "The remaining notes are on the crystal's structure and ground state.", "r²SCAN puts Cu's and Ag's filled d levels too high, so such a compound's gap is typically 0.6 to 1.1 eV too narrow, and can close."], "structure": {"cell": {"a": 8.079, "b": 4.129, "c": 15.997}, "sites": [["La", "4c", 0.2385, 0.25, 0.0411], ["Cu", "4c", 0.1267, 0.25, 0.3703], ["Sn", "4c", 0.0984, 0.25, 0.7643], ["S", "4c", 0.0118, 0.25, 0.6004], ["S", "4c", 0.194, 0.25, 0.2253], ["S", "4c", 0.3764, 0.25, 0.4373]], "relaxed_in": "r²SCAN", "starting_structure": "a calculated one from the Open Quantum Materials Database"}, "values": {"filled_shells": {"La 5d": {"electrons_per_atom": 1.8, "centre_eV": null, "lower_mark_eV": null, "upper_mark_eV": -1.1}, "La 4f": {"electrons_per_atom": 0.2, "centre_eV": -1.88, "lower_mark_eV": -4.0, "upper_mark_eV": -0.6}, "Cu 3d": {"electrons_per_atom": 9.7, "centre_eV": -1.91, "lower_mark_eV": -3.7, "upper_mark_eV": -0.8}, "Sn 5s": {"electrons_per_atom": 1.9, "centre_eV": -5.53, "lower_mark_eV": -9.0, "upper_mark_eV": -0.9}, "Sn 5p": {"electrons_per_atom": 1.6, "centre_eV": null, "lower_mark_eV": null, "upper_mark_eV": -1.2}, "S 3p": {"electrons_per_atom": 4.7, "centre_eV": -3.2, "lower_mark_eV": -5.4, "upper_mark_eV": -0.9}}, "shares_within_0.3_eV_of_the_valence_band_top_percent": {"S 3p": 48, "Sn 5s": 20, "Cu 3d": 14, "Sn 5p": 9, "La 5d": 4, "La 4f": 2, "the rest": 3}, "shares_within_0.3_eV_of_the_conduction_band_bottom_percent": {"Sn 5p": 61, "S 3p": 8, "La 4f": 5, "La 5d": 5, "Cu 3d": 2, "Sn 5s": 1, "the rest": 18}, "shares_of_the_highest_filled_state_percent": {"S 3p": 53, "Sn 5s": 28, "Sn 5p": 7, "Cu 3d": 3, "La 5d": 3, "La 4f": 2, "the rest": 3}, "shares_of_the_lowest_empty_state_percent": {"Sn 5p": 66, "S 3p": 6, "La 4f": 5, "La 5d": 2, "Cu 3d": 1, "the rest": 20}}, "ground_state": {"method": "r²SCAN", "program": "our DFT code", "energy_above_hull_meV_per_atom": 48, "magnetic_order": "none"}, "notes_on_the_results": {"notes": ["Part of La 5d lies far down, among the s bands, which pull its lower mark down to −12.3 eV, and can pull its centre too, which comes out at −4.09 eV, so neither is given as a value.", "Part of Sn 5p lies far down, among the s bands, which pull its lower mark down to −13.0 eV, and can pull its centre too, which comes out at −4.60 eV, so neither is given as a value."]}, "run_times": {"this_property": ["Our DFT code, r²SCAN single point with density of states (24 atoms, 54 k-points, 392-point k-mesh for the density of states): 65 s on 16 vCPUs (AMD EPYC)."]}}